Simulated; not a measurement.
{"formula": "BaWO4", "space_group": "I4_1/amd", "property": "elastic stiffness", "method": {"name": "r²SCAN, from the stresses under strains of about 1% with the atoms relaxed, at 0 K", "program": "dft", "known_error": "In our tests of r²SCAN on semiconductors and insulators without moments, the bulk modulus was typically 6% from the measured one (167 crystals), and the shear modulus 4%, mostly too high (57)."}, "notes": ["The constants are the independent ones, in Voigt's notation, with x along a and y in the plane of a and b.", "The first three moduli are a polycrystal's, as Hill's means of Reuss's and Voigt's bounds, and they give the sound speeds and the Debye temperature. The hydrostatic bulk modulus is a single crystal's, in the limit of zero pressure. The minimum conductivity is Cahill's estimate of what vibrations alone would carry in the same solid fully disordered, at high temperature, and isn't the crystal's.", "An elastically stable crystal can still have unstable vibrations.", "The values leave out spin–orbit coupling.", "The remaining notes are on the crystal's structure and ground state.", "In a wide-gap oxide of Ti, V, Nb, Ta, Mo or W, the gap in r²SCAN is typically 0 to 15% below the measured edge of absorption, by our tests."], "caution": "Some of these results are doubtful; see the notes after them.", "values": {"bulk_modulus_GPa": 57.3, "shear_modulus_GPa": 13.7, "young_modulus_GPa": 38.1, "poisson_ratio": 0.39, "elastically_stable": true, "elastic_constants_GPa": {"C11": 103, "C12": 19.9, "C13": 35.5, "C33": 137, "C44": 15.0, "C66": 1.0}, "density_g_per_cm3": 5.53, "hydrostatic_bulk_modulus_GPa": 56.2, "bulk_modulus_bounds_GPa": [56.2, 58.4], "shear_modulus_bounds_GPa": [4.4, 23.0], "universal_anisotropy_index": 21, "bulk_over_shear_modulus": 4.18, "young_moduli_along_x_y_z_GPa": [92.8, 92.8, 117], "linear_compressibilities_along_x_y_z_per_TPa": [7.08, 7.08, 3.63], "longitudinal_sound_speed_km_per_s": 3.7, "transverse_sound_speed_km_per_s": 1.57, "mean_sound_speed_km_per_s": 1.78, "debye_temperature_K": 198, "minimum_lattice_thermal_conductivity_W_per_m_K": 0.53}, "measured": ["Measured on BaWO4 (scheelite, I41/a): bulk modulus 57 GPa (powder x-ray diffraction under pressure).", "Measured on BaWO4 (I41/a): bulk modulus 57 GPa.", "Measured on BaWO4 (tetragonal, I41/a): density 6.35 g/cm³.", "Measured on BaWO4 (tetragonal, I41/a): density 6.4 g/cm³."], "structure": {"origin_choice": 2, "cell": {"a": 8.028, "c": 7.179}, "sites": [["Ba", "4a", 0, 0.75, 0.125], ["W", "4b", 0, 0.25, 0.375], ["O", "16h", 0, 0.0748, 0.2231]], "relaxed_in": "r²SCAN", "starting_structure": "a calculated one from the Materials Project"}, "ground_state": {"method": "r²SCAN", "program": "dft", "energy_above_hull_meV_per_atom": 42, "magnetic_order": "none"}, "notes_on_the_results": {"notes": ["The crystal is so anisotropic that its polycrystal's shear modulus, and what follows from that, is only a rough guide. The stiffness against the strain ε₆ is so near zero that a small error could make the crystal unstable.", "With so soft a strain, the shear modulus, and all that follows from that, is rough.", "The remaining notes are on the crystal's structure and ground state.", "The crystal lies 42 meV per atom above another structure of this formula, one from the Materials Project in space group I4_1/a."]}, "run_times": {"this_property": ["r²SCAN relaxation in a fixed cell for the elastic constants, 2 runs (12 atoms, 72 k-points, 5 steps): 11 s each on 16 vCPUs (AMD EPYC).", "r²SCAN relaxation in a fixed cell for the elastic constants, 3 runs (12 atoms, 72 k-points): from 13 s (1 step) to 20 s (4 steps) on 4 vCPUs (AMD EPYC), summing to 53 s.", "Together these used 9.4 vCPU-minutes."]}}